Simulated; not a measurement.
{"formula": "Cs3SbBr2F6", "space_group": "C2/m", "property": "refractive index and optical absorption", "method": {"name": "r²SCAN by independent particles, moved to HSE06's gap, without excitons, local fields, phonons or spin–orbit coupling", "program": "dft", "known_error": "In our tests on 54 crystals with direct gaps over 1.2 eV, it missed the refractive index measured below the gap by 3% on average, while Abbe numbers were about a quarter too high, and absorption near the edge was often only half the measured."}, "notes": ["If p, d or f levels of Sb form a band edge, spin–orbit coupling mixes them, which can brighten a weak or forbidden transition, though not one that parity forbids, and can shrink the spread between polarisations.", "The onsets share the error of HSE06's gap. In our tests on 31 oxides and halides of Zn, Cd, Ga, In, Ge, Sn or Sb, HSE06's gap was nearly always narrower than the measured one, by 0.55 eV on average.", "The remaining notes are on the crystal's structure and ground state.", "The gap of a halide in r²SCAN is typically 25 to 35% too narrow, by our tests."], "caution": "Some of these results are doubtful; see the notes after them.", "structure": {"cell": {"a": 17.456, "b": 8.321, "c": 5.533, "beta": 90.2}, "sites": [["Cs", "2a", 0, 0, 0], ["Cs", "4f", 0.25, 0.25, 0.5], ["Sb", "2d", 0, 0.5, 0.5], ["Br", "4i", 0.1983, 0, 0.9995], ["F", "4i", 0.3907, 0, 0.5043], ["F", "8j", 0.0013, 0.3362, 0.7372]], "relaxed_in": "r²SCAN", "starting_structure": "a calculated one from the Alexandria database"}, "values": {"refractive_index_at_long_wavelengths": 1.47, "electronic_permittivity": 2.15, "refractive_index_at_589_nm": 1.48, "refractive_index_at_589_nm_by_polarisation": {"along a": 1.47, "along b": 1.48, "along c": 1.49}, "birefringence_at_long_wavelengths": 0.021, "birefringence_at_589_nm": 0.023, "abbe_number": 45, "onset_of_direct_absorption_at_1_per_μm_eV": 5.8, "onset_above_band_gap_eV": 1.97, "onset_of_direct_absorption_at_10_per_μm_eV": 6.74, "direct_absorption_at_589_nm_per_μm": 0, "efficiency_of_an_ideal_solar_cell_0.5_μm_thick_by_direct_absorption_percent": 0.0}, "ground_state": {"method": "r²SCAN", "program": "dft", "energy_above_hull_meV_per_atom": 65, "magnetic_order": "none"}, "notes_on_the_results": {"notes": ["Every transition is moved up by 0.74 eV, which makes the least direct gap 3.84 eV, as in HSE06. That is also its band gap.", "The transition across r²SCAN's least direct gap, at Γ, is weak: its Kane energy 2|p|²/m is 0.05 eV, as a mean over polarisations. The first transition at that point whose mean Kane energy is 1 eV or more lies 1.99 eV higher.", "Direct absorption that is under 1 per μm, but can still matter in a thick piece, begins at the least direct gap of 3.84 eV.", "Some polarisation reaches 1 per μm at 4.06 eV, but from 4.58 to 5.70 eV none does, and only at 5.82 eV do they all. The first polarisation lies along a and the last along c, 90° apart. In between, the strongest absorption falls back to 0.00 per μm, at 5.43 eV.", "Up to 11 eV, the mean ε₂, smoothed by 0.1 eV, has peaks of 2.5 at 8.6 eV and 2.1 at 10.5 eV.", "Spin–orbit coupling, which is left out, narrows the least direct gap by 0.12 eV, and may move the onsets by as much.", "A weaker band lies below the main absorption, and the onset at 1 per μm may be either's.", "The remaining notes are on the crystal's structure and ground state.", "The crystal's structure is within 0.1 Å of space group Cmmm."]}, "run_times": {"this_property": ["HSE06 single point with band energies (12 atoms, 15 k-points, bands at 5 k-points): 28 s on 16 vCPUs (Intel Xeon).", "r²SCAN single point with independent-particle optics (12 atoms, 48 k-points, 24-point k-mesh for the optics, 119 bands, k·p interpolation between the k-points): 88 s on 4 vCPUs (Intel Xeon).", "r²SCAN single point with independent-particle optics (12 atoms, 48 k-points, 1 k-point for the optics, 29 empty bands): 35 s on 4 vCPUs (Intel Xeon).", "Together these used 16 vCPU-minutes."]}}